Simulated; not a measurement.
{"formula": "Rh2Pt4Sb", "space_group": "C2/m", "property": "optical response and colour of a metal", "method": {"name": "r²SCAN", "program": "dft", "known_error": "In our tests on 21 metals, its reflectance near 633 nm missed the measured one by 4 percentage points in the median, but by 19 to 28 in copper, TiN and AuAl₂, and in an earlier test by 38 in VN."}, "notes": ["The spectrum is that of independent particles, without local fields or spin–orbit coupling. The free electrons' damping isn't calculated, but taken as 0.1 eV. The transitions between bands are smeared by 0.1 eV, and their lifetimes, which would smooth peaks and dips, are left out.", "A reflectance is a flat surface's at normal incidence, and the colour is that of its mirror reflection in daylight. They and ε are means over polarisations. The film is free-standing and has that mean ε, and the sunlight is AM1.5G. The sphere is far smaller than the wavelength, and a value for a range is a mean over photon energy.", "The lowest plasmon is taken as the first energy at which ε₁ rises through zero with an ε₂ under 2, or under 5 if that zero is sharp. The strongest peak of energy loss can lie far higher. Over 8 eV ε₁ often grazes zero, so the plasmon can be many eV wide, and another zero could have counted. Its energy hasn't been tested against measurement."], "structure": {"cell": {"a": 8.646, "b": 3.974, "c": 6.391, "beta": 99.61}, "sites": [["Rh", "4i", 0.2893, 0, 0.8648], ["Pt", "4i", 0.1452, 0, 0.4254], ["Pt", "4i", 0.4285, 0, 0.2921], ["Sb", "2a", 0, 0, 0]], "relaxed_in": "r²SCAN", "starting_structure": "a calculated one from the Alexandria database"}, "values": {"unscreened_plasma_energy_of_free_electrons_eV": 3.43, "least_unscreened_plasma_energy_over_polarisations_eV": 2.52, "polarisation_of_plasmon_and_onset": "in the direction in which the crystal conducts best", "lowest_plasmon_eV": 23.9, "interband_onset_eV": null, "reflectance_percent": {"450 nm": 64, "550 nm": 69, "633 nm": 69, "650 nm": 69}, "permittivity_at_633_nm": {"ε1": -14, "ε2": 29}, "interband_ε2": {"0.5 eV": 157, "0.75 eV": 101, "1 eV": 72, "1.25 eV": 49, "1.5 eV": 39, "2 eV": 28, "3 eV": 12, "5 eV": 6.8}, "plasmonic_quality_−ε1/ε2_at_633_nm": 0.47, "colour_CIELAB": {"L*": 86, "a*": -1, "b*": 4, "C*": 4}, "sunlight_absorbed_by_an_opaque_piece_percent": 29, "daylight_through_a_10_nm_film_percent": 17, "width_of_hyperbolic_range_eV": 0.0, "absorption_of_a_small_sphere_in_water_um2_per_um3": {"400 to 700 nm": 13, "700 to 1350 nm": 2.8}, "mean_interband_ε2_from_800_to_2500_nm": 77}, "ground_state": {"method": "r²SCAN", "program": "dft", "energy_above_hull_meV_per_atom": 45, "magnetic_order": "none"}, "notes_on_the_results": {"notes": ["The free electrons' plasma energy is 3.43 eV (4.0 along a, 3.6 along b and 2.5 perpendicular to the ab plane). The plasmon is given for light polarised in the direction in which the crystal conducts best. That polarisation's ε₁ first rises through zero at 5.97 eV, but with an ε₂ of 5.4 that is too damped to count as a plasmon. The lowest zero that is sharp, or has little loss, is the plasmon at 23.90 eV.", "For light polarised in the direction in which the crystal conducts best, the ε₂ of the transitions between bands is already over 1 at 0.3 eV, the lowest energy that is looked at, so no onset is given. A clear window, in which it stays under 1 just above the plasmon, is looked for only where the plasmon lies under 5 eV.", "At 633 nm, depending on the polarisation, the reflectance runs from 67 to 70%, a contrast of 3 points.", "The absorption of a small sphere of it in water has no strong, clear peak between 0.5 and 5 eV, but rises to 72 μm² per μm³ by 5 eV. The sphere's plasmon needs ε₁ near −3.5 and a small ε₂.", "From 5.74 eV to 6.24 eV, ε₁ is negative for one polarisation and positive for another, and that is the widest of several such stretches. But to count as hyperbolic it has to be larger in size than ε₂ in both, and no such range is 0.05 eV wide. Within that stretch it comes nearest at 6.08 eV, where ε is −0.33 + 5.6i at 32° from c and 0.30 + 5.4i at 23° from a."]}, "run_times": {"this_property": ["r²SCAN single point with independent-particle optics (7 atoms, 576 k-points, 126 bands, k·p interpolation between the k-points): 2.5 min on 4 vCPUs (AMD EPYC)."]}}